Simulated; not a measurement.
{"formula": "CaHf2Pt2", "space_group": "I4/mmm", "property": "plasma frequency and Fermi velocity", "method": {"name": "r²SCAN", "program": "The DFT code and BoltzTraP2 26.3.1", "known_error": "In our tests on 28 metals, its plasma frequencies missed the measured ones by 13% in the median and were mostly too high, most of all in the magnets Fe and FeSn, at 1.7 and 2.6 times the measured."}, "notes": ["BoltzTraP2 interpolated the bands from 399 irreducible k-points. The sums over the Fermi surface are at 300 K, without spin–orbit coupling. The plasma frequency is Drude's, unscreened. All electrons are taken to have one mean free path λ, which isn't calculated. Correlations that make electrons heavier are left out."], "values": {"plasma_frequency_eV": 2.9, "rms_fermi_velocity_1e5_m_per_s": 4.43, "resistivity_times_mean_free_path_1e-16_ohm_m2": 27.6, "lowest_plasma_frequency_eV": 2.64, "highest_plasma_frequency_eV": 3.36, "resistivity_times_mean_free_path_along_best_axis_1e-16_ohm_m2": 20.2, "resistivity_times_mean_free_path_along_worst_axis_1e-16_ohm_m2": 33.9}, "structure": {"cell": {"a": 4.581, "c": 10.774}, "sites": [["Ca", "2a", 0, 0, 0], ["Hf", "4d", 0, 0.5, 0.25], ["Pt", "4e", 0, 0, 0.3778]], "relaxed_in": "r²SCAN", "starting_structure": "a calculated one from the Alexandria database"}, "ground_state": {"method": "r²SCAN", "program": "dft", "energy_above_hull_meV_per_atom": 50, "magnetic_order": "none"}, "notes_on_the_results": {"notes": ["The plasma frequency is 2.64 eV in the ab plane and 3.36 along c, with a root mean square of 2.90. On their own k-mesh, these sums have 0.37 states per eV and atom at the Fermi level.", "The resistivity times λ is 33.9 × 10⁻¹⁶ Ω m² in the ab plane and 20.2 along c, with a harmonic mean of 27.6."]}, "run_times": {"this_property": ["r²SCAN single point with band energies, 4 runs (5 atoms, 400 k-points): from 9 s (bands at 66 k-points) to 30 s (bands at 320 k-points) on 4 vCPUs, summing to 71 s.", "r²SCAN single point with band energies (5 atoms, 400 k-points, bands at 399 k-points): 12 s on 16 vCPUs (AMD EPYC).", "BoltzTraP2, band interpolation and Boltzmann transport, 3 runs (5 atoms, 4 bands): from 4 s (66 irreducible k-points) to 5 s (180 irreducible k-points) on 4 vCPUs (Intel Xeon), summing to 13 s.", "Together these used 8.8 vCPU-minutes."]}}